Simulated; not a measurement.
{"formula": "CsPuVS4", "space_group": "P2_1/m", "property": "plasma frequency and Fermi velocity", "method": {"name": "r²SCAN+rVV10", "program": "The DFT code and BoltzTraP2 26.3.1", "known_error": "In our tests on 28 metals, its plasma frequencies missed the measured ones by 13% in the median and were mostly too high, most of all in the magnets Fe and FeSn, at 1.7 and 2.6 times the measured."}, "notes": ["BoltzTraP2 interpolated the bands from 429 irreducible k-points. The sums over the Fermi surface are at 300 K, without spin–orbit coupling. The plasma frequency is Drude's, unscreened. All electrons are taken to have one mean free path λ, which isn't calculated. Correlations that make electrons heavier are left out.", "In reality an actinide's 5f bands are much changed by spin–orbit coupling and by correlation, which are left out, so these figures are only a rough guide wherever those bands reach the Fermi level.", "These are the figures of the magnetic order that is given, and can change much with that order.", "The remaining notes are on the crystal's structure and ground state.", "A partly filled 5f shell has several states in r²SCAN, and a calculation can end in one that is up to 0.1 eV per atom above the lowest, with another gap and another ranking of the magnetic orders.", "r²SCAN puts the filled 5f levels of plutonium too high and the empty ones too low, which can close a gap, and then makes its magnetic order unreliable.", "Without a U, r²SCAN+rVV10 can turn an insulating sulfide or selenide with moments into a metal, as r²SCAN did GaV₄S₈ in our tests, though most such metals had no gap in HSE06 either.", "r²SCAN+rVV10 can give a metal moments that are too large, or that the real one lacks, and can choose the wrong order."], "caution": "Some of these results are doubtful; see the notes after them.", "values": {"plasma_frequency_eV": 0.72, "rms_fermi_velocity_1e5_m_per_s": 1.37, "resistivity_times_mean_free_path_1e-16_ohm_m2": 135, "lowest_plasma_frequency_eV": 0.07, "highest_plasma_frequency_eV": 0.96, "resistivity_times_mean_free_path_along_best_axis_1e-16_ohm_m2": 78.6, "resistivity_times_mean_free_path_along_worst_axis_1e-16_ohm_m2": null, "spin_polarisation_of_current_percent": 100}, "structure": {"cell": {"a": 6.484, "b": 6.56, "c": 9.431, "beta": 109.2}, "sites": [["Cs", "2e", 0.2309, 0.25, 0.4396], ["Pu", "2e", 0.2674, 0.25, 0.9551], ["V", "2e", 0.7153, 0.25, 0.8332], ["S", "2e", 0.9195, 0.25, 0.689], ["S", "2e", 0.9198, 0.25, 0.0684], ["S", "4f", 0.4864, 0.5063, 0.7979]], "relaxed_in": "r²SCAN+rVV10", "starting_structure": "a calculated one from the Alexandria database"}, "ground_state": {"method": "r²SCAN+rVV10", "program": "dft", "energy_above_hull_meV_per_atom": 57, "magnetic_order": "ferromagnetic", "kind_of_order_is_decided_in_this_method": false}, "notes_on_the_results": {"notes": ["The plasma frequency is 0.96 eV along a, 0.79 along b and 0.07 normal to the ab plane, with a root mean square of 0.72.", "The resistivity times λ is 78.6 × 10⁻¹⁶ Ω m² along a, 106 along b and 8400 normal to the ab plane, with a harmonic mean of 135. A product of over 999 isn't given as a value, since it is only rough, and the k-mesh's noise can make it far too low.", "The mean plasma frequency is 0.72 eV for the majority spin and 0.00 eV for the minority spin, which add in squares. In these sums the two spins have 0.29 and 0.00 states per eV and atom. With one relaxation time, the current's spin polarisation is 100%, in favour of the majority spin.", "A plasma frequency under 0.2 eV may be mostly the k-mesh's noise.", "The remaining notes are on the crystal's structure and ground state.", "The ground state's moments on plutonium are the spins alone, without the orbital moments that spin–orbit coupling brings. The real moments on plutonium, and their order, may be quite different, or they may vanish.", "The magnetic order is undecided, since the lowest states are too close to rank with confidence."]}, "run_times": {"this_property": ["r²SCAN+rVV10 single point with band energies, 5 runs (14 atoms, 240 k-points, spin-polarised): from 1.8 min (bands at 66 k-points) to 3.5 min (bands at 429 k-points) on 16 vCPUs (Intel Xeon), summing to 15 min.", "BoltzTraP2, band interpolation and Boltzmann transport, 3 runs (14 atoms, 10 bands): from 2 s (66 irreducible k-points) to 3 s (429 irreducible k-points) on 4 vCPUs (AMD EPYC), summing to 8 s.", "Together these used 3.9 vCPU-hours."]}}